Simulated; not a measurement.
{"formula": "PbInBr2Cl", "space_group": "Cmcm", "property": "electric field gradients and quadrupole couplings", "method": {"name": "r²SCAN+rVV10", "program": "dft", "known_error": "In our tests on 74 crystals, 83 quadrupole couplings of various elements lay typically 10% from the measured ones, and within 25% four times in five, though small ones can be far off."}, "notes": ["The gradients are for atoms at rest. Vzz is the tensor's principal value of largest size. A coupling is the size of eQVzz/h, for the isotope's tabulated quadrupole moment Q (Stone, IAEA, INDC(NDS)-0833, 2021).", "Spin–orbit coupling is left out, which can move the gradients at and beside Pb and In. In our tests it moved some heavy elements' by next to nothing, and Bi's in Bi₂Se₃ by over half.", "We haven't compared a gradient at Pb with measurement, so the known error doesn't cover it.", "The remaining notes are on the crystal's structure and ground state.", "Without spin–orbit coupling, the gap in r²SCAN+rVV10 of a halide of Tl or Pb is typically about 10% too narrow.", "With spin–orbit coupling a gap in r²SCAN+rVV10 is usually too narrow, so it needn't be nearer the real one than the gap without."], "values": {"sites": {"Pb": {"Vzz_1e21_V_per_m2": 8.7, "asymmetry": 0.38}, "In": {"Vzz_1e21_V_per_m2": 0.63, "asymmetry": 0.6, "isotope": "115In", "quadrupole_coupling_size_MHz": 11.8, "highest_NQR_line_MHz": 1.91}, "Br": {"Vzz_1e21_V_per_m2": -11.3, "asymmetry": 0.13, "isotope": "79Br", "quadrupole_coupling_size_MHz": 84.0, "highest_NQR_line_MHz": 42.1}, "Cl": {"Vzz_1e21_V_per_m2": 4.44, "asymmetry": 0.62, "Vzz_axis": "along c", "isotope": "35Cl", "quadrupole_coupling_size_MHz": 8.76, "highest_NQR_line_MHz": 4.66}}}, "structure": {"cell": {"a": 4.394, "b": 13.906, "c": 10.608}, "sites": [["Pb", "4a", 0, 0, 0], ["In", "4c", 0, 0.2621, 0.25], ["Br", "8f", 0, 0.3567, 0.5573], ["Cl", "4c", 0, 0.9203, 0.25]], "relaxed_in": "r²SCAN+rVV10", "starting_structure": "a calculated one from the Alexandria database"}, "ground_state": {"method": "r²SCAN+rVV10", "program": "dft", "energy_above_hull_meV_per_atom": 39, "magnetic_order": "none"}, "notes_on_the_results": {"notes": ["By Löwdin's projections, Cl's p orbital along the axis of Vzz holds 1.75 electrons, and the two across it 1.85 each on average. These counts move charge from anions to cations, so they compare only between sites with like neighbours, and to about 0.03 electron. In our tests an imbalance of under 0.2 electron followed the gradient poorly."]}, "run_times": {"this_property": ["r²SCAN+rVV10 single point with electric field gradients (10 atoms, 144 k-points): 34 s on 4 vCPUs (Intel Xeon).", "r²SCAN+rVV10 single point (10 atoms, 144 k-points): 39 s on 4 vCPUs (Intel Xeon).", "Together these used 4.9 vCPU-minutes."]}}